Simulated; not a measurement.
{"formula": "SnP2S6", "space_group": "R3", "property": "piezoelectric response", "method": {"name": "r²SCAN+rVV10, from the Berry phases and stresses of strained cells, the Born charges and the vibrations at Γ, at 0 K, with the response to a field in r²SCAN", "program": "dft", "known_error": "In our tests of r²SCAN on three crystals like wurtzite, d₃₃ was 2 to 20% from the measured one, and a soft crystal's coefficients, or those whose electrons' and atoms' parts largely cancel, can be much further off."}, "notes": ["The coefficients are the independent ones of one domain, in Voigt's notation, with x along a and y in the plane of a and b. e is for a held strain, and d for a free crystal. Both change sign in the inverted crystal.", "The values leave out spin–orbit coupling.", "The remaining notes are on the crystal's structure and ground state.", "The gap in r²SCAN+rVV10 is typically 20 to 30% too narrow, by our tests."], "caution": "Some of these results are doubtful; see the notes after them.", "values": {"largest_longitudinal_e_C_per_m2": 0.09, "largest_longitudinal_d_pC_per_N": 1.1, "largest_shear_d_pC_per_N": 9.5, "size_of_hydrostatic_d_pC_per_N": 0.5, "largest_longitudinal_g_mV_m_per_N": 14.4, "largest_thickness_coupling_k2_percent": 0.1, "largest_shear_thickness_coupling_k2_percent": 0.4, "largest_clamped_film_e31f_C_per_m2": 0.15, "largest_harvesting_figure_GPa": 0.19, "e_C_per_m2": {"e11": 0.01, "e14": -0.07, "e15": 0.01, "e22": -0.09, "e31": -0.01, "e33": 0.02}, "d_pC_per_N": {"d11": 0.1, "d14": -9.4, "d15": 0.8, "d22": -1.0, "d31": -0.1, "d33": 0.7}, "elastic_constants_GPa": {"C11": 86.6, "C12": 20.3, "C13": 2.3, "C33": 31.7, "C44": 7.3, "C14": -0.4, "C15": 2.5}}, "structure": {"cell": {"a": 6.017, "c": 19.484}, "sites": [["Sn", "3a", 0, 0, 0], ["P", "3a", 0, 0, 0.2757], ["P", "3a", 0, 0, 0.3896], ["S", "9b", 0.0122, 0.3393, 0.0845], ["S", "9b", 0.0132, 0.676, 0.9148]], "relaxed_in": "r²SCAN+rVV10", "starting_structure": "a calculated one from the Materials Project"}, "ground_state": {"method": "r²SCAN+rVV10", "program": "dft", "energy_above_hull_meV_per_atom": 0, "magnetic_order": "none"}, "notes_on_the_results": {"notes": ["The longitudinal e is largest in size along (x, y, z) = (0.05, 1.00, 0.00), at −0.09 C/m². Of that, −0.11 comes from the electrons with the atoms held, and +0.02 from the atoms' shifts.", "A plate's most nearly longitudinal thickness vibration has a coupling k² of up to 0.1%, with the plate's normal along (x, y, z) = (0.05, 1.00, 0.00). Along it, the static permittivity with the cell held is 12.3, and the stiffness against stretching is 87 GPa. A shear thickness vibration's k² is up to 0.4%, with the normal along (x, y, z) = (0.42, 0.63, 0.65). Its motion is along (x, y, z) = (0.83, −0.55, 0.00), with an e of 0.09 C/m² in size and a stiffness at zero field of 24.6 GPa. The static permittivity along that normal is 9.3.", "In a film that its substrate holds in the plane, the transverse coefficient e₃₁,f, which is the charge on its faces for a stretch in the plane, is up to 0.15 C/m² in size, with the film's normal along (x, y, z) = (0.04, 1.00, 0.00). With that normal, e₃₁,f is +0.15 C/m² for a stretch along (x, y, z) = (0.90, −0.04, 0.44), against −0.03 for one across that. Of the +0.15, +0.21 comes from the electrons with the atoms held, and −0.06 from the atoms' shifts, to which the vibration at 210 cm⁻¹ (82% S and 18% P, by kinetic energy) gives −0.21. The harvesting figure e₃₁,f²/ε is up to 0.19 GPa, with the normal along (x, y, z) = (0.89, 0.45, 0.11), where the film's relative permittivity is 12.2.", "In size, the largest longitudinal d is 1.1 pC/N, along (x, y, z) = (0.85, 0.45, 0.26). The largest voltage coefficient g of a plate with electrodes on its faces, which is d over the free crystal's permittivity, both along its normal, is 14.4 mV m/N, along c. The largest shear coefficient of any cut is 9.5 pC/N in size, with the field along (x, y, z) = (0.99, 0.00, 0.10), and the shear in the plane normal to the field. The hydrostatic coefficient, which is the polarisation that an equal pressure on all sides gives, is 0.5 pC/N in size. For a field along the polar axis, in whichever sense gives the larger result, the least of the three principal strain coefficients is −0.1 pC/N. That is no further from zero than its error of 0.8 pC/N, so its sign isn't settled.", "No total e here reaches 0.1 C/m², and two programs' values can differ by 0.02 C/m², so e and the figures that follow from it are rough."]}, "run_times": {"this_property": ["r²SCAN+rVV10 finite-difference Γ-point phonons with their ground state (9 atoms, 81 k-points): 42 s on 16 vCPUs (AMD EPYC).", "r²SCAN DFPT permittivity and Born charges with their ground state (9 atoms, 81 k-points, further k-points of its own for the field's response): 18 s on 4 vCPUs (AMD EPYC 9R45).", "r²SCAN+rVV10 single point with Berry-phase polarisation, 4 runs (9 atoms, 6×6×6 k-mesh): 56 s to 1.8 min each on 4 vCPUs, summing to 5.5 min.", "r²SCAN+rVV10 single point with Berry-phase polarisation (9 atoms, 6×6×6 k-mesh): 31 s on 16 vCPUs (AMD EPYC).", "Together these used 43 vCPU-minutes."]}}